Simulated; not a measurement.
{"step": "N2H4* → NH2NH* + H*", "covered_by": "NH*, 4 in the cell, or 3.9 a nm²", "face": "Ir(111)", "about": "Part of a network of reactions for the thermal atomic layer deposition of Ir on itself. The slab was cut from the crystal at rev-vdW-DF2's lattice (a = 3.859 Å), and is 11.1 Å thick, with its lowest 67% of atoms held. In rev-vdW-DF2's tests of this slab with Cl, CO and an adatom, a finer k-mesh than the energies' moved an energy of adsorption by up to 0.02 eV (1.0%), a wider cell (where the site was the same) by 0.05 eV (2.3%), and more held layers by 0.06 eV (2.9%), where the percentages are of those energies' mean size.", "method": "Plane-wave PAW DFT in our DFT code. rev-vdW-DF2 made the structures and vibrations, from starts that learned potentials proposed, and r²SCAN+rVV10, optB88-vdW and RPBE are single points on those structures. optB88-vdW is close kin to rev-vdW-DF2, so their agreement shows little. RPBE has no dispersion, so it binds large fragments too weakly, to the slab and to each other. A star marks what is adsorbed. Energies are electronic, with no zero-point energy unless they say so. PET-MAD ran with D3 dispersion. The slab is Ir96, with its lowest 64 atoms held, in a cell of 1.03 nm² by 27.5 Å, with a dipole correction. Its k-mesh is 2×2 shifted for structures and 3×3 shifted for energies, which are extrapolated from a Gaussian smearing of 0.2 eV. Each energy had a search for lower electronic states. rev-vdW-DF2's also tested for a magnet, and the other methods have spin only where it found one. In a bond or a structure the slab's atoms are marked (s) and the layer's (l), and z is from the slab's highest atom under the layer alone. Atoms count as bonded within 1.22 times the sum of their covalent radii plus 0.1 Å, and hollows of different stacking aren't told apart. Wavenumbers are with the slab held still, so by the reduced mass the stretch of a bond to one of its atoms is too low, by up to about half where that atom is much the lighter. The layer is held still too, so the stretch of a heavy atom's bond to one of its light atoms can be several times too low. The layer's copies are spectators, and whatever the equation names is added to them. Every structure has that same count, which stay whole on the slab but are arranged anew, and its energy is taken against the layer alone, as its own search arranged it, which needn't be the lowest way. What is added can squeeze the spectators into the rest of a small cell, which can cost more than on a wide face at this coverage. Only a metal atom that is added, bare or in a complex, may bond to spectators, and not if one of its ligands is their like. Any other bond to one counts as another species, and so as another step. Whether such a layer would form, or last at a process's temperature, isn't tested here. Each reactant and product is at its lowest found, in a cell of its own with the whole layer.", "the_layer_alone_in_rev-vdW-DF2": {"copies_by_their_bonds": {"N to 3 Ir": 4}}, "search": "The learned potential PET-MAD began 18 scans and 40 guesses with the bonds half made, tried tops in 64 further arrangements of the spectators, and refined the lowest. DFT tried 3 of its lowest paths, and a lower one may exist. Moves between sites, of the spectators too, are taken to be faster than the step.", "known_errors": ["Against 15 barriers of small molecules on Ru, Rh, Ir and NiAl, derived from measurements (three are those of functionals that match molecular beams, one of them RPBE), the mean absolute error was 0.41 eV (46% of the mean size) in rev-vdW-DF2, 0.50 (55%) in r²SCAN+rVV10, 0.35 (39%) in optB88-vdW and 0.16 (18%) in RPBE. On average rev-vdW-DF2 put the 7 from the gas 0.56 eV (77%) too low, the 5 splittings on the surface 0.29 eV (31%) too low and the 3 recombinations 0.28 eV (22%) too high. In rev-vdW-DF2, 29 differences between them of over 0.2 eV (0.87 on average) were 58% off, and 86% had the right sign. So rev-vdW-DF2 missed our pass mark (0.2 eV and 25%, with differences under 50% off and 85% right in sign). RPBE met it. Trends between faces are barely tested. No measured case had a halogen, a precursor or a large ligand, or was on Mo or a silicide.", "That check is of clean faces. Among spectators only two values were checked, water's binding among O on Ru and CO's barrier to burning among O on Rh (with 0.44 of a layer, against the measured 0.5), and the mean absolute error was 0.18 eV (20% of the mean size) in rev-vdW-DF2, 0.33 (37%) in r²SCAN+rVV10, 0.18 (21%) in optB88-vdW and 0.27 (30%) in RPBE. These are too few for a pass.", "A lower arrangement may exist. A fragment that is no step's reactant has seldom had such a start.", "Of 161 random states and tops on covered faces, a search twice as long from another seed found one lower by over 0.1 eV for 29 (18%), by 1.12 eV at most, and only a higher one for 25. It found one for 1 of the 2 that had none.", "In 14 random cases with no spin in the narrower cells, VASP's r²SCAN+rVV10 gave the saddles' heights over their two ends within 0.008 eV of this program's on average (1.0% of their mean size), and 0.04 eV at worst."], "outcome": "The top is a saddle that was converged on DFT's forces, with a negative curvature along its mode. DFT relaxations from its two sides gave the structures before and after it. Those could stop at 0.05 eV/Å, so either may be a shelf and no true minimum.", "top_above_the_reactants_eV": {"covered": {"rev-vdW-DF2": 0.71, "r²SCAN+rVV10": 0.69, "optB88-vdW": 0.78, "RPBE": 0.95, "range": "0.26 eV, 33% of their mean size (0.09 eV without RPBE)"}, "clean": {"rev-vdW-DF2": 0.69, "r²SCAN+rVV10": 0.74, "optB88-vdW": 0.71, "RPBE": 0.72}}, "top_above_the_free_molecule_eV": {"covered": {"rev-vdW-DF2": -0.53, "r²SCAN+rVV10": -0.77, "optB88-vdW": -0.44, "RPBE": 0.51, "range": "1.28 eV, 228% of their mean size (0.33 eV without RPBE)", "signs": "differ, but only by RPBE's"}, "clean": {"rev-vdW-DF2": -1.04, "r²SCAN+rVV10": -1.26, "optB88-vdW": -0.93, "RPBE": -0.02}}, "top_above_the_products_eV": {"covered": {"rev-vdW-DF2": 0.62, "r²SCAN+rVV10": 0.72, "optB88-vdW": 0.62, "RPBE": 0.55, "range": "0.17 eV, 27% of their mean size (0.10 eV without RPBE)"}, "clean": {"rev-vdW-DF2": 1.02, "r²SCAN+rVV10": 1.14, "optB88-vdW": 1.01, "RPBE": 0.96}}, "reaction_energy_eV": {"covered": {"rev-vdW-DF2": 0.08, "r²SCAN+rVV10": -0.03, "optB88-vdW": 0.17, "RPBE": 0.4, "range": "0.43 eV, 253% of their mean size (0.20 eV without RPBE)", "signs": "too near zero to tell"}, "clean": {"rev-vdW-DF2": -0.33, "r²SCAN+rVV10": -0.4, "optB88-vdW": -0.3, "RPBE": -0.24}}, "rise_of_the_top_from_the_clean_face_eV": {"rev-vdW-DF2": 0.51, "r²SCAN+rVV10": 0.49, "optB88-vdW": 0.49, "RPBE": 0.53, "range": "0.04 eV, 8% of their mean size (0.02 eV without RPBE)", "signs": "agree"}, "rates": {"about": "By transition-state theory, at kT/h over the highest in free energy of the top and the two sides, with no tunnelling, diffusion or count of equivalent paths. Where two fragments meet, a constant is per site, and is to be multiplied by both coverages. The adsorbate's atoms vibrate harmonically on a rigid slab, with imaginary modes and those under 50 cm⁻¹ raised to that, which understates the entropy of what is loosely bound. They leave out the layer's own vibrations and the entropy of its arrangements.", "°C": [200, 300, 400], "forward": {"rev-vdW-DF2_zero_point_change_to_the_top_eV": -0.2, "rev-vdW-DF2_prefactor_over_the_top_at_300_°C_per_s": "7.3e+11", "log10_rate_constant_per_s": {"rev-vdW-DF2": [6.5, 7.4, 8.1], "r²SCAN+rVV10": [6.6, 7.5, 8.2], "optB88-vdW": [5.7, 6.8, 7.5], "RPBE": [3.9, 5.3, 6.3], "range": [2.7, 2.2, 1.9], "range_without_RPBE": [0.9, 0.7, 0.7]}}, "backward": {"rev-vdW-DF2_zero_point_change_to_the_top_eV": -0.07, "rev-vdW-DF2_prefactor_over_the_top_at_300_°C_per_s": "9.4e+12", "log10_rate_constant_per_s": {"rev-vdW-DF2": [7.1, 8.1, 8.9], "r²SCAN+rVV10": [6.0, 7.3, 8.2], "optB88-vdW": [7.1, 8.2, 8.9], "RPBE": [7.8, 8.7, 9.4], "range": [1.8, 1.4, 1.2], "range_without_RPBE": [1.1, 0.9, 0.7]}}, "from_the_gas": {"about": "Of an ideal gas that is trapped at every collision, and then either leaves or takes this step, on 15 sites a nm². It assumes a free way to where the path begins, which may be a ready hole in the layer, so the real chance may be orders of magnitude lower.", "collisions_per_site_and_s_at_10_Pa": [14000.0, 13000.0, 12000.0], "log10_chance_per_collision_if_the_way_in_is_free": {"rev-vdW-DF2": [0.0, 0.0, -0.2], "r²SCAN+rVV10": [0.0, 0.0, 0.0], "optB88-vdW": [0.0, -0.2, -0.6], "RPBE": [-9.0, -8.2, -7.6], "range": [9.0, 8.2, 7.6], "range_without_RPBE": [0.0, 0.2, 0.6]}}}, "in_rev-vdW-DF2": {"apart": {"N2H4*": "N to 1 Ir", "H*": "H to 1 Ir", "NH2NH*": "N to 2 Ir; N to 1 Ir"}, "along_the_path": {"before": {"eV_against_the_top_on_the_structures_mesh": -0.62, "parting_N1–H2_Å": 1.03, "bonded": "N to 1 Ir (×2)"}, "top": {"eV_against_the_top_on_the_structures_mesh": 0.0, "parting_N1–H2_Å": 1.44, "bonded": "N to 1 Ir (×2); H to 1 Ir"}, "after": {"eV_against_the_top_on_the_structures_mesh": -0.7, "parting_N1–H2_Å": 2.83, "bonded": "N to 1 Ir (×2); H to 1 Ir"}}, "at_the_top": {"bonds_to_the_slab_Å": {"N1–Ir(s)": [2.11], "H2–Ir(s)": [1.78], "N4–Ir(s)": [2.15]}, "own_bonds_Å": {"N1–H3": 1.03, "N1–N4": 1.45, "N4–H5": 1.03, "N4–H6": 1.03}, "bader_charge_e": 0.01, "bader_charges_e": {"N1": -0.63, "H2": 0.18, "H3": 0.35, "N4": -0.66, "H5": 0.39, "H6": 0.38}, "work_function_eV": {"the_layer_alone": 4.2, "with_it": 3.33}, "wavenumbers_cm-1": "1143i 168 217 313 381 492 609 668 877 927 1042 1131 1177 1276 1521 3255 3270 3350", "to_the_nearest_spectators_Å": ["H6–N(l) 3.17", "N1–N(l) 3.62", "H5–N(l) 4.05"], "structure_Å": "N1 0.00 0.00 1.93; H2 -1.26 -0.53 1.48; H3 0.60 -0.25 2.74; N4 -0.37 1.40 1.99; H5 0.40 1.99 2.35; H6 -1.23 1.52 2.56; Ir(s) 0.65 -0.39 -0.04; Ir(s) -2.12 -0.49 -0.08; Ir(s) -0.67 1.93 -0.07; N(l) -3.38 3.44 1.25; N(l) 0.64 -3.49 1.23; N(l) 0.65 5.87 1.22"}}, "doubts": ["The barrier to getting through the layer from the gas has no estimate here, and may be what limits this step."], "run_times": ["a search for a fragment's layers with the learned potential PET-MAD (136 atoms): 1,955 s on 16 vCPUs (AMD EPYC).", "anneals by molecular dynamics, and relaxations with a learned potential, and not DFT (104 atoms): 105 s on one shared H100.", "relaxations with a learned potential, and not DFT (104 atoms): 1 s on one shared H100.", "rev-vdW-DF2 relaxation of a slab in our DFT code, 5 runs (104 atoms): 64 to 154 s each on 16 vCPUs (AMD EPYC).", "rev-vdW-DF2 single point on a slab in our DFT code, with a search for lower electronic states, 3 runs (104 to 110 atoms): 67 to 776 s each on 16 vCPUs (AMD EPYC).", "a search for a fragment's poses with the learned potential PET-MAD (102 atoms): 273 s on 16 vCPUs (AMD EPYC).", "a search for a step's saddles with the learned potential PET-MAD, 2 runs (102 to 110 atoms): 1,592 to 1,765 s each on 16 vCPUs (AMD EPYC, Intel Xeon).", "a search for a fragment's poses among spectators with the learned potential PET-MAD (110 atoms): 781 s on 16 vCPUs (Intel Xeon).", "rev-vdW-DF2 search for a saddle and its ends in our DFT code, with the learned potential PET-MAD choosing the steps (110 atoms): 2,449 s on 16 vCPUs (Intel Xeon).", "r²SCAN+rVV10 single point on a slab in our DFT code, with a search for lower electronic states, 2 runs (104 to 110 atoms): 235 to 810 s each on 16 vCPUs (AMD EPYC, Intel Xeon).", "optB88-vdW single point on a slab in our DFT code, with a search for lower electronic states, 2 runs (104 to 110 atoms): 59 to 202 s each on 16 vCPUs (AMD EPYC, Intel Xeon).", "RPBE single point on a slab in our DFT code, with a search for lower electronic states, 2 runs (104 to 110 atoms): 54 to 115 s each on 16 vCPUs (AMD EPYC, Intel Xeon).", "rev-vdW-DF2 force constants of an adsorbate by finite differences in our DFT code (110 atoms): 1,425 s on 16 vCPUs (Intel Xeon)."]}